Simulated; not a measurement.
{"formula": "Li2(OH)I", "space_group": "Pnma", "property": "point defect", "of": {"defect": "O on I's site"}, "method": {"name": "r²SCAN supercell at one k-point, searched from several starting structures in PBEsol, corrected for its size, and set against HSE06's band edges", "program": "VASP 6.6.1, with our DFT code for the band edges and the permittivity, and pydefect 0.10.1 for the correction"}, "notes": ["Charges from +1 to −1 were calculated, in a supercell of 80 atoms whose images lie 12.3 Å apart. There, at one mean-value k-point, away from Γ, VASP relaxed nine defect structures with PBEsol, and then, with r²SCAN, the best at each charge that the defect held. A relaxation stops, often at its first step in the second functional, once it is predicted to gain under 4 meV more in the first or 8 meV in the second, and that gain is counted. One that runs out of steps may have up to 50 meV left. The size correction (after Kumagai and Oba) uses a static permittivity of 4.3 to 5.0 by axis.", "The band edges are HSE06's, by our DFT code, 5.4 eV apart. Aligned by the mean electrostatic potential, HSE06's valence-band top lies 0.39 eV below r²SCAN's, and its conduction-band bottom 0.08 eV above r²SCAN's, whose gap is 4.97 eV with the supercell's settings. These values leave out spin–orbit coupling, which narrows the ground state's gap by 0.24 eV. Unless it is said below, a deep level stays put while those edges move, so its depth changes by that edge's shift.", "Only the nearest neighbours are listed, so longer bonds may be left out.", "The remaining notes are on the crystal's structure and ground state.", "The gap in r²SCAN is typically 20 to 30% too narrow, by our tests.", "With spin–orbit coupling a gap in r²SCAN is usually too narrow, so it needn't be nearer the real one than the gap without."], "caution": "Some of these results are doubtful; see the notes after them.", "values": {"stable_charges": null, "transition_levels": null, "formation_energy_with_fermi_level_at_valence_band_top_eV": null, "formation_energy_with_fermi_level_in_mid_gap_eV": null}, "structure": {"cell": {"a": 10.335, "b": 5.556, "c": 6.664}, "sites": [["Li", "8d", 0.1095, 0.0004, 0.061], ["O", "4c", 0.4804, 0.25, 0.4177], ["H", "4c", 0.4499, 0.25, 0.2804], ["I", "4c", 0.3258, 0.25, 0.9154]], "relaxed_in": "r²SCAN", "starting_structure": "a calculated one from the Materials Project"}, "ground_state": {"method": "r²SCAN", "program": "our DFT code", "energy_above_hull_meV_per_atom": 0, "magnetic_order": "none"}, "notes_on_the_results": {"notes": ["The defect's levels aren't settled, since at a charge of +1 the whole cell rearranged. Started from the same rearrangement, the perfect supercell gains nothing that matters in PBEsol, so the rearrangement is the defect's own, and reaches too far for this cell.", "The study goes on without counting those runs of the defect, so none of the numbers below is settled. As the Fermi level rises through the gap, the defect's charge goes from 0 to −1. (0/−1) lies 2.14 eV above the valence-band top and 3.31 eV below the conduction-band bottom. A missing state could only deepen the acceptor level.", "At a charge of −1, it has 4 Li at 1.84 Å, where I had 1 H at 2.75 Å and 4 Li at 2.81 Å (of which 1 H is now 3.67 Å away), and lies 0.9 Å off the site, and 2 Li atoms have moved 1.1 Å towards the defect's site. At a charge of 0, with one unpaired electron and 94% of the atoms' spin on one O, it has 4 Li at 2.06 Å, where I had 1 H at 2.75 Å and 4 Li at 2.81 Å (of which 1 H is now 3.89 Å away), and lies 1.0 Å off the site, and 2 Li atoms have moved 0.9 Å off their sites.", "Formation energy, not settled: 2.03 eV with the Fermi level in mid-gap (2.61 eV at the valence-band top and −0.70 eV at the conduction-band bottom), under the conditions of growth that favour the defect most, with chemical potentials, counted from the elements at 0 K, of −2.42 eV for O and −1.06 eV for I, in equilibrium with I₂ gas at 1000 K and 1 bar, solid Li₄(OH)₃I (structure by analogy) and solid Li₂O from the Materials Project. Under the conditions that favour it least, it costs 0.19 eV more. Where the energy is below zero, the defect would form until it had moved the Fermi level.", "At a charge of 0 the defect can capture an electron from the conduction-band bottom, which frees 3.31 eV. Its luminescence isn't settled, since its levels aren't, so these numbers are only for information. The atoms then move, by 4.2 amu^½ Å in mass-weighted distance, and give 1.08 eV to phonons, so the emission peaks at 2.23 eV. Of that relaxation, 0.30 eV is the correction for the cell's size, mostly for the ions' polarisation beyond it. The motion and its forces are only those within the cell. By the forces that set off that motion, the phonons' mean energy is 68 meV, and so the Huang–Rhys factor is 16. That makes the band 0.64 eV wide at half its height in the cold, and 0.69 eV at 300 K. The two states' parabolas cross 1.2 eV up, which is the classical barrier to capture without light. Any error in HSE06's gap passes into these energies.", "At a charge of +1 at least one starting structure didn't settle, or rearranged the whole cell, and is left out.", "These further numbers aren't settled. Another state at a charge of +1 isn't counted, since the whole cell rearranged. If it is counted, then by r²SCAN's own states, at +1, 0 and −1, the uncounted state at a charge of +1 misses being stable by 0.14 eV.", "The remaining notes are on the crystal's structure and ground state.", "The competing phase LiI in space group P6_3mc has its ions in tetrahedra, and isn't the usual form, which is rock salt."], "on_the_method": {"known_error": "This sort of defect wasn't checked systematically, but donors' levels deeper than 0.1 eV were 0.4 eV from measured ones on average, and anion vacancies' 0.6 eV; formation energies were 0.5 eV off for Schottky and Frenkel pairs, nearly all in halides, and a like calculation of neutral oxygen vacancies was 0.8 eV off."}}, "run_times": {"this_property": ["Our DFT code, r²SCAN single point (20 atoms, 24 k-points): 11 s on 4 vCPUs (AMD EPYC).", "Our DFT code, HSE06 single point with band energies (20 atoms, 18 k-points, bands at 2 k-points): 52 s on 16 vCPUs (AMD EPYC).", "Our DFT code, r²SCAN single point with band energies (20 atoms, 64 k-points, bands at 4 k-points): 17 s on 4 vCPUs (AMD EPYC).", "Our DFT code, r²SCAN DFPT Γ-point phonons, permittivity and Born charges with their ground state (20 atoms, 24 k-points, further k-points of its own for the field's response): 28 s on 16 vCPUs (AMD EPYC).", "pydefect, finite-size charge corrections, 11 runs: 2 to 3 s each on 4 vCPUs (Intel Xeon), summing to 27 s.", "Its runs, timed or not, include those on the perfect crystal, and any on an element, but not those behind its hull of competing phases."]}}